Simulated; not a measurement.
{"formula": "V4Ni15Cu", "space_group": "P4/mmm", "property": "Bader charges", "method": {"name": "r²SCAN, with Bader's analysis of the density", "program": "our DFT code", "known_error": "In our tests on over 100 crystals, our DFT code's and VASP's mean charges of an element differed by 0.01 e in the median, and by about 0.3 e at most, in perchlorates, where our DFT code's match a calculation with all the electrons."}, "notes": ["Sites are numbered by element in the order of the structure's list, and are given only where an element's atoms differ by 0.05 e or more.", "A Bader charge is not an oxidation state: in a salt it's usually smaller, and in an alloy it also counts how the atoms share the space.", "Our own script averages the atoms' charges, and gives any maximum of the density on a bond between two like atoms of a non-metal or metalloid to those atoms.", "Electrons between the atoms, as in an electride, count as an atom's unless the density has a maximum there.", "The remaining notes are on the crystal's structure and ground state.", "r²SCAN can give a metal moments that are too large, or that the real one lacks, and can choose the wrong order."], "values": {"mean_charges_e": {"V": 1.15, "Ni": -0.31, "Cu": 0.02}, "charges_of_unlike_sites_e": {"Ni1": -0.04, "Ni2": -0.37, "Ni3": -0.36, "Ni4": -0.38, "Ni5": -0.22, "Ni6": -0.37}, "mean_basin_volumes_Å3": {"V": 9.0, "Ni": 11.4, "Cu": 10.8}}, "structure": {"cell": {"a": 3.519, "c": 17.546}, "sites": [["V", "2g", 0, 0, 0.1934], ["V", "2g", 0, 0, 0.3986], ["Ni", "1c", 0.5, 0.5, 0], ["Ni", "2e", 0, 0.5, 0.5], ["Ni", "2h", 0.5, 0.5, 0.2006], ["Ni", "2h", 0.5, 0.5, 0.3995], ["Ni", "4i", 0, 0.5, 0.1014], ["Ni", "4i", 0, 0.5, 0.2988], ["Cu", "1a", 0, 0, 0]], "relaxed_in": "r²SCAN", "starting_structure": "a calculated one from the Alexandria database"}, "ground_state": {"method": "r²SCAN", "program": "our DFT code", "energy_above_hull_meV_per_atom": 33, "magnetic_order": "antiferromagnetic"}, "run_times": {"this_property": ["Our DFT code, r²SCAN single point with Bader charges (40 atoms, 484 k-points, spin-polarised): 9.4 min on 16 vCPUs (Intel Xeon)."]}}